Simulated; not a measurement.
{"formula": "TiAu", "space_group": "P4/nmm", "property": "relaxed structure and ground state", "method": {"name": "r²SCAN-L", "program": "VASP 6.6.1", "in_general": "The crystal is relaxed with density functional theory in VASP, a plane-wave PAW code, using r²SCAN-L, a meta-GGA functional that takes the density's Laplacian in place of the orbitals' kinetic energy, with spin. DFT starts from a learned potential's guess (PET-MAD or PET-OMat) where that lies near the starting structure, and from the starting structure too where the guess goes far. A few collinear magnetic orders are tried wherever a moment survives, and the relaxation keeps the starting symmetry unless such an order lowers it. All this is at 0 K, for perfectly ordered crystals, without zero-point energy, spin–orbit coupling, a Hubbard U or long-range dispersion forces. VASP gives the energies, forces and stresses, and our own optimiser moves the atoms and the cell, with the stress corrected for the finite cutoff. With moments it converges badly in VASP at these settings. In our tests on 16 small magnets a tenth of its runs failed, and only four crystals had a result after four or more hours on 16 CPUs. Four elements that it doesn't take here converged in it to energies that seem too low by over 0.1 eV per atom, and a compound could do the same.", "caveats": ["In our tests this functional took one or more elements, which it isn't run on, to energies that seem too low by over 0.1 eV per atom. A compound could do the same."]}, "structure": {"origin_choice": 2, "cell": {"a": 3.334, "c": 6.149}, "sites": [["Ti", "2c", 0.25, 0.25, 0.1335], ["Au", "2c", 0.25, 0.25, 0.6409]], "relaxed_in": "r²SCAN-L", "starting_structure": "a calculated one from the Materials Project", "before_relaxation": {"space_group": "P4/nmm", "origin_choice": 2, "cell": {"a": 3.322, "c": 6.103}, "sites": [["Ti", "2c", 0.25, 0.25, 0.1355], ["Au", "2c", 0.25, 0.25, 0.6397]]}}, "values": {"volume_Å3_per_atom": 17.09, "density_g_per_cm3": 11.9, "formation_energy_eV_per_atom": -0.401, "band_gap_eV": 0.0, "magnetic_order": "none"}, "notes_on_the_results": {"notes": ["Relaxed TiAu: space group P4/nmm, 4 atoms in the primitive cell, 17.09 Å³ per atom, 11.90 g/cm³", "Neighbours: Ti has 6 Au (4 at 2.74, 1 at 3.03 and 1 at 3.12 Å) and 8 Ti (4 at 2.87 and 4 at 3.33 Å). Au has 6 Ti (4 at 2.74, 1 at 3.03 and 1 at 3.12 Å) and 4 Au at 2.93 Å.", "Formation energy: −0.401 eV per atom, from hcp Ti (space group P6_3/mmc) and fcc Au (space group Fm-3m).", "Magnetism: no moments. No lower state came from starting with parallel spins.", "Band gap (r²SCAN-L): none, so it is a metal. The density of states at the Fermi level, averaged over about 0.1 eV, is 0.53 per eV per atom."]}, "run_times": {"this_calculation": ["VASP, r²SCAN-L single point, 3 runs (4 atoms, light settings): from 79 s (384 k-points) to 3.1 min (384 k-points, spin-polarised) on 4 vCPUs (AMD EPYC), summing to 6.2 min.", "The learned potential PET-OMat, finite-difference Hessian to precondition DFT's relaxation, 2 runs (4 atoms): 9 to 10 s each on 4 vCPUs.", "VASP, r²SCAN-L relaxation (4 atoms, 294 k-points, 3 steps): 3.2 min on 4 vCPUs (AMD EPYC).", "VASP, r²SCAN-L relaxation (4 atoms, 1,536 k-points, 3 steps): 5.5 min on 16 vCPUs (AMD EPYC).", "VASP, r²SCAN-L single point with band energies (4 atoms, 648 k-points, bands at 165 k-points): 3.0 min on 16 vCPUs (AMD EPYC).", "Together these used 2.9 vCPU-hours."]}}